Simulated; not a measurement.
{"formula": "GaH2P3O10·2H2O", "space_group": "P2/c", "property": "spin–orbit splittings at the band edges", "method": {"name": "r²SCAN with spin–orbit coupling", "program": "dft", "known_error": "In our tests on 11 semiconductors with no atom heavier than tellurium, r²SCAN's split-off energies were typically 5% under the measured ones (in Carrier and Wei, arXiv:cond-mat/0403409), while its gaps are usually too narrow, and its spin splittings have had only one test against measurement (Sakano et al., arXiv:1205.3005)."}, "notes": ["The bands, and so the gap, were made self-consistent with spin–orbit coupling, with no atom moved.", "The crystal has an inversion, which with time reversal keeps every level twofold, so no band's spins are split.", "Coordinates of k are in the reciprocal axes of the conventional cell.", "The remaining notes are on the crystal's structure and ground state.", "The gap in r²SCAN+rVV10 is typically 20 to 30% too narrow, by our tests."], "structure": {"cell": {"a": 7.824, "b": 4.877, "c": 11.759, "beta": 96.44}, "sites": [["Ga", "2a", 0, 0, 0], ["H", "4g", 0.2996, 0.0918, 0.3728], ["H", "4g", 0.4773, 0.0459, 0.8615], ["H", "4g", 0.5048, 0.3777, 0.3647], ["P", "2e", 0, 0.7567, 0.25], ["P", "4g", 0.2263, 0.4924, 0.0965], ["O", "4g", 0.0773, 0.0833, 0.8517], ["O", "4g", 0.1449, 0.44, 0.7142], ["O", "4g", 0.1456, 0.3216, 0.5035], ["O", "4g", 0.1999, 0.1908, 0.0751], ["O", "4g", 0.4115, 0.1213, 0.3469], ["O", "4g", 0.4199, 0.4449, 0.6242]], "relaxed_in": "r²SCAN+rVV10", "starting_structure": "a calculated one from the Materials Cloud three-dimensional crystals database, as copied in the data set Massive Atomic Diversity"}, "values": {"r²SCAN_gap_without_the_coupling_eV": 6.23, "r²SCAN_gap_with_the_coupling_eV": 6.23, "valence_top_at": "near k = (0, 0.08, 0)", "conduction_bottom_at": "Γ", "valence_spin_splitting_meV": 0, "valence_spin_splitting_coefficient_α_eV_Å": 0, "conduction_spin_splitting_meV": 0, "conduction_spin_splitting_coefficient_α_eV_Å": 0}, "ground_state": {"method": "r²SCAN+rVV10", "program": "dft", "energy_above_hull_meV_per_atom": 9, "magnetic_order": "none"}, "notes_on_the_results": {"notes": ["Without the coupling, neither edge is a threefold level that lies clear of the other bands, so no split-off energy is given."]}, "run_times": {"this_property": ["r²SCAN single point (44 atoms, 24 k-points): 17 s on 4 vCPUs (AMD EPYC).", "r²SCAN single point (44 atoms, 96 k-points): 15 s on 16 vCPUs (AMD EPYC).", "r²SCAN single point with band energies, 2 runs (44 atoms, 24 k-points): 8 s (bands at 11 k-points) and 17 s (bands at 76 k-points) on 16 vCPUs (AMD EPYC).", "r²SCAN+SOC single point with band energies (44 atoms, 24 k-points, with a search for the band edges over many further k-points): 39 s on 16 vCPUs (AMD EPYC).", "Together these used 22 vCPU-minutes."]}}